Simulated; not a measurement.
{"formula": "Pb3(IO3)2Cl4", "space_group": "C2/c", "property": "band gap under pressure", "method": {"name": "r²SCAN, from cells of slightly less and more volume with the shape and atoms relaxed, at 0 K", "program": "dft", "known_error": "In our tests of r²SCAN on nine mostly stiff crystals without moments, the gap's dE/d ln V was on average 1.0 eV from the measured one and its dE/dP 7 meV per GPa, though a soft crystal's error per GPa can be many times that."}, "notes": ["The slopes leave out spin–orbit coupling, which can change them.", "The remaining notes are on the crystal's structure and ground state.", "The gap in r²SCAN is typically 20 to 30% too narrow, by our tests.", "With spin–orbit coupling a gap in r²SCAN is usually too narrow, so it needn't be nearer the real one than the gap without."], "caution": "The crystal's structure or ground state is in some doubt; see the notes after the results.", "values": {"gap_slope_with_pressure_meV_per_GPa": -98.6, "gap_slope_with_log_volume_eV": 2.78, "least_direct_gap_slope_with_log_volume_eV": 2.83, "hydrostatic_bulk_modulus_GPa": 28.2}, "structure": {"cell": {"a": 15.474, "b": 7.454, "c": 12.037, "beta": 118.14}, "sites": [["Pb", "4e", 0, 0.174, 0.25], ["Pb", "8f", 0.1972, 0.1423, 0.6765], ["I", "8f", 0.0529, 0.2827, 0.9722], ["Cl", "8f", 0.1227, 0.4551, 0.7681], ["Cl", "8f", 0.2055, 0.0469, 0.3931], ["O", "8f", 0.0054, 0.0856, 0.6223], ["O", "8f", 0.0393, 0.3166, 0.4765], ["O", "8f", 0.1494, 0.1827, 0.1147]], "relaxed_in": "r²SCAN", "starting_structure": "a calculated one from the Materials Project"}, "ground_state": {"method": "r²SCAN", "program": "dft", "energy_above_hull_meV_per_atom": 0, "band_gap_eV": 3.69, "band_gap_with_spin_orbit_eV": 3.38, "magnetic_order": "none"}, "notes_on_the_results": {"notes": ["With 2% less and more volume (steps of 0.02 in ln V), and the shape and atoms relaxed, the pressure changes by +0.61 and −0.52 GPa, which is a bulk modulus of 28.2 GPa. Each 1% of volume changes a by 0.40%, b by 0.24% and c by 0.40%, and the angles too.", "The r²SCAN gap changes by −59 meV when squeezed and by +52 meV when stretched, so dE/d ln V is 2.78 eV and dE/dP is −98.6 meV per GPa.", "The least direct gap changes by −60 meV when squeezed and by +53 meV when stretched, so its dE/d ln V is 2.83 eV and its dE/dP is −100.4 meV per GPa.", "The remaining notes are on the crystal's structure and ground state.", "The ground state's band edges weren't searched for again with spin–orbit coupling, so its gap with that may be too wide."]}, "run_times": {"this_property": ["r²SCAN relaxation in a fixed cell, 9 runs (30 atoms, 72 k-points): from 26 s (4 steps) to 99 s (6 steps) on 16 vCPUs, summing to 8.5 min.", "r²SCAN single point with band energies, 3 runs (30 atoms, 18 k-points, bands at 33 k-points): 17 to 21 s each on 16 vCPUs (Intel Xeon), summing to 59 s.", "Together these used 2.5 vCPU-hours."]}}